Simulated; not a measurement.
{"formula": "ZrO2", "space_group": "P4_2/nmc", "property": "the electronic and static permittivities, Born charges and optical vibrations at Γ", "method": {"name": "the dielectric response, starting from the crystal as relaxed in HSE06", "program": "our DFT code", "run_in": "HSE06", "as_run": ["Our DFT code calculated the response to a field and the vibrations at Γ by perturbation theory in HSE06, for the relaxed crystal."], "by_quantity": ["birefringence: HSE06, of the electrons alone, at long wavelengths; in size", "refractive index: HSE06, of the electrons alone, at long wavelengths"], "in_general": "Perturbation theory gives the electronic permittivity and, except in most magnets, the Born charges. Where it can't take the ground state's functional, another stands in. Harmonic vibrations give the ions' part. Against measurements, r²SCAN's electronic permittivity was typically 5% off (HSE06's 2%), at worst 31% high or 66% low, and the top frequency 3%. Across 120 crystals, r²SCAN's static permittivity was typically 4% off below 20, and 21% above. Our DFT code gives the electrons' response and force constants. A repeat uses VASP. Our own scripts take slopes where runs give only forces or Berry phases, impose symmetry and sum rules, find the modes, and apply Gonze and Lee's formulas."}, "notes": ["Our DFT code calculated the response to a field and the vibrations at Γ by perturbation theory in HSE06, for the relaxed crystal."], "values": {"electronic_permittivity": 4.74, "static_permittivity": 53.2, "refractive_index": 2.177, "birefringence": 0.109, "lowest_optical_vibration_at_Γ_in_cm⁻¹": 105, "highest_vibration_at_Γ_without_the_longitudinal_shift_in_cm⁻¹": 659, "highest_vibration_at_Γ_with_the_longitudinal_shift_in_cm⁻¹": 758}, "structure": {"origin_choice": 2, "cell": {"a": 3.589, "c": 5.203}, "sites": [["Zr", "2a", 0.75, 0.25, 0.75], ["O", "4d", 0.25, 0.25, 0.0524]], "relaxed_in": "HSE06", "starting_structure": "a calculated one from the Materials Project"}, "notes_on_the_results": {"notes": ["Electronic permittivity ε∞, with the ions held: 4.89 in the plane of a and b and 4.43 along c, with a mean of 4.74. Well below the gap and above the vibrations, the mean gives a refractive index of 2.177, and the birefringence is 0.109, with the lower index for a field along c.", "Born charges in e, as means over directions: Zr +5.38, O −2.69 (principal values −3.57, −2.44 and −2.06).", "Static permittivity, with the ions free and the cell held: 70.7 in the plane of a and b and 18.1 along c, with a mean of 53.2. Of the 48.4 that the ions add to the mean, 39.0 comes from the vibration at 105 cm⁻¹ (kinetic energy 86% O and 14% Zr), 4.88 from that at 441 cm⁻¹ (88% O and 12% Zr) and 4.57 from that at 329 cm⁻¹ (74% O and 26% Zr). The polar vibrations' mean frequency, weighted by what each adds and taken over inverse squares, is 116 cm⁻¹.", "Optical vibrations at Γ, without the longitudinal shift, in cm⁻¹: 105* (×2), 136 (×2), 294, 306, 329*, 441* (×2), 447 (×2), 605, 650 (×2), 659. Those marked * are infrared-active. The lowest one's kinetic energy is 86% O and 14% Zr, and the highest one's 100% O. With the field that a long polar wave brings, the highest frequency in any direction is 758 cm⁻¹, and that vibration's kinetic energy is 78% O and 22% Zr."]}, "run_times": {"this_calculation": ["Our DFT code, HSE06 DFPT Γ-point phonons with their ground state (6 atoms, 245 k-points): 3.5 min on 16 vCPUs (Intel Xeon).", "Our DFT code, HSE06 single point (6 atoms, 36 k-points): 3 s on 16 vCPUs (AMD EPYC).", "Our DFT code, HSE06 DFPT permittivity and Born charges with their ground state (6 atoms, 36 k-points, 144-point k-mesh for the field's response in a reduced basis, 48-point k-mesh for the exact exchange in that response): 4.3 min on 16 vCPUs (Intel Xeon).", "Together these used 2.1 vCPU-hours."]}}